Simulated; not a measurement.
{"formula": "Sr5Sn2P6", "space_group": "Pbam", "property": "effective masses", "method": {"name": "r²SCAN+rVV10 without spin–orbit coupling or phonons, as the bare bands' conductivity masses, averaged over each edge's carriers at 300 K", "program": "The DFT code and BoltzTraP2 26.3.1"}, "notes": ["A carrier's mass is the harmonic mean over directions.", "The distance to the next band is the least at one k-point, among the states within 0.1 eV of the edge.", "Spin–orbit coupling splits a degenerate valence top, and can make the holes' density-of-states mass lighter.", "Coordinates of k are in the reciprocal axes of the conventional cell.", "The remaining notes are on the crystal's structure and ground state.", "A crystal with this formula and space group has been made, but this one began from another, predicted structure, and needn't have the same arrangement of atoms."], "caution": "Some of these results are doubtful; see the notes after them.", "values": {"electron_mass_mₑ": 0.18, "electron_masses_by_direction_mₑ": {"along c": 0.13, "along b": 0.15, "along a": 0.49}, "electron_density_of_states_mass_mₑ": 0.19, "effective_density_of_conduction_states_at_300_K_per_cm3": 2e+18, "conduction_bottom_at": "Γ", "distance_to_the_next_conduction_band_eV": 0.44, "hole_mass_mₑ": 0.63, "hole_masses_by_direction_mₑ": {"along c": 0.24, "along b": 2.0, "along a": 7.0}, "hole_density_of_states_mass_mₑ": 2.5, "effective_density_of_valence_states_at_300_K_per_cm3": 1e+20, "valence_top_at": "zone-boundary point k = (0.5, 0.5, 0)", "distance_to_the_next_valence_band_eV": 0.0}, "structure": {"cell": {"a": 11.664, "b": 14.408, "c": 4.137}, "sites": [["Sr", "2a", 0, 0, 0], ["Sr", "4g", 0.0741, 0.2476, 0], ["Sr", "4g", 0.1595, 0.5064, 0], ["Sn", "4h", 0.1755, 0.7183, 0.5], ["P", "4g", 0.1793, 0.8285, 0], ["P", "4h", 0.0064, 0.613, 0.5], ["P", "4h", 0.1602, 0.0997, 0.5]], "relaxed_in": "r²SCAN+rVV10", "starting_structure": "a calculated one from the Alexandria database"}, "ground_state": {"method": "r²SCAN+rVV10", "program": "dft", "energy_above_hull_meV_per_atom": 13, "magnetic_order": "none"}, "notes_on_the_results": {"notes": ["Two bands meet at the valence top, to within 5 meV.", "The gap of these bands, 0.38 eV, is well under HSE06's with spin–orbit coupling, 0.75, so a light band's mass is probably too light.", "The remaining notes are on the crystal's structure and ground state.", "The crystal lies 13 meV per atom above another structure of this formula, one from the Materials Project in space group Pbam too but with its atoms arranged differently.", "In r²SCAN+rVV10, a gap as narrow as this crystal's is often half the real one, or less."], "on_the_method": {"known_error": "These bands' gap is far from HSE06's, which our tests don't cover, and a light band's mass can then be off by a factor of two or more."}}, "run_times": {"this_property": ["r²SCAN+rVV10 single point with band energies, 7 runs (26 atoms, 40 k-points): from 11 s (bands at 1 k-point) to 59 s (bands at 320 k-points) on 16 vCPUs (AMD EPYC), summing to 4.5 min.", "BoltzTraP2, band interpolation and Boltzmann transport (26 atoms, 9 bands, 584 irreducible k-points): 9 s on 4 vCPUs (AMD EPYC).", "Together these used 72 vCPU-minutes."]}}